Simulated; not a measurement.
{"formula": "MgBeSn2As4", "space_group": "I-4", "property": "point defect", "of": {"defect": "Li on Be's site"}, "method": {"name": "r²SCAN+rVV10 supercell at one k-point, searched from several starting structures in PBEsol, corrected for its size, and set against HSE06's band edges", "program": "VASP 6.6.1, with our DFT code for the band edges and the permittivity, and pydefect 0.10.1 for the correction", "known_error": "Twenty-four acceptors' levels were 0.26 eV from measured ones on average, and mostly too deep; formation energies were 0.5 eV off for Schottky and Frenkel pairs, nearly all in halides, and a like calculation of neutral oxygen vacancies was 0.8 eV off."}, "notes": ["Charges from +1 to −1 were calculated, in a supercell of 48 atoms whose images lie 10.9 Å apart. There, at one mean-value k-point, away from Γ, VASP relaxed eight defect structures with PBEsol, and then, with r²SCAN+rVV10, the best at each charge that the defect held. A relaxation stops, often at its first step in the second functional, once it is predicted to gain under 4 meV more in the first or 8 meV in the second, and that gain is counted. One that runs out of steps may have up to 50 meV left. The size correction (after Kumagai and Oba) uses a static permittivity of 13.0 to 13.3 by axis.", "Only the nearest neighbours are listed, so longer bonds may be left out.", "The remaining notes are on the crystal's structure and ground state.", "With spin–orbit coupling a gap in r²SCAN+rVV10 is usually too narrow, so it needn't be nearer the real one than the gap without."], "caution": "Some of these results are doubtful; see the notes after them.", "structure": {"cell": {"a": 5.787, "c": 11.729}, "sites": [["Mg", "2a", 0, 0, 0], ["Be", "2c", 0, 0.5, 0.25], ["Sn", "2b", 0, 0, 0.5], ["Sn", "2d", 0, 0.5, 0.75], ["As", "8g", 0.2217, 0.273, 0.1341]], "relaxed_in": "r²SCAN+rVV10", "starting_structure": "a calculated one from the Open Quantum Materials Database"}, "values": {"host_band_gap_eV": 1.27, "stable_charges": [0, -1], "transition_levels": [{"charges": "0/-1", "above_valence_band_eV": 0.04, "below_conduction_band_eV": 1.23, "kind": "shallow acceptor"}], "formation_energy_with_fermi_level_at_valence_band_top_eV": {"0": 1.01, "-1": 1.04}, "formation_energy_with_fermi_level_in_mid_gap_eV": 0.41, "growth_for_these_energies": {"favours_the_defect": "most", "chemical_potentials_from_elements_at_0_K_eV": {"Li": -1.23, "Be": -0.81}, "in_equilibrium_with": ["the phases into which the crystal would decompose, in its place", "solid BeSnAs₂ from the Materials Project", "solid MgSnAs₂ from the Materials Project", "solid SnAs from the Materials Project", "solid SnAs₃ (structure by analogy)", "solid LiMgAs from the Materials Project"]}}, "ground_state": {"method": "r²SCAN+rVV10", "program": "our DFT code", "energy_above_hull_meV_per_atom": 23, "magnetic_order": "none"}, "notes_on_the_results": {"notes": ["Aligned by the mean electrostatic potential, HSE06's valence-band top lies 0.18 eV below r²SCAN+rVV10's, and its conduction-band bottom 0.17 eV above r²SCAN+rVV10's, whose gap is 0.91 eV with the supercell's settings. These values leave out spin–orbit coupling, which narrows the ground state's gap by 0.10 eV. Unless it is said below, a deep level stays put while those edges move, so its depth changes by that edge's shift.", "The level (0/−1) is shallow: no deeper state of its hole was found by a search that began in PBEsol, and a hydrogen-like model with a calculated band mass of 0.46 free-electron masses binds it by roughly 0.037 eV.", "At a charge of −1, it has 4 As at 2.44 Å, where Be had 4 As at 2.28 Å.", "These energies put the crystal 23 meV per atom above its competing phases of other formulas, which is within the functional's error, so it is taken as level with them, which narrows the chemical potentials' range or fixes them.", "With the Fermi level at the valence-band top, the formation energy is 1.47 eV at a charge of +1. By these runs that charge is never stable, and in a larger cell the defect may not keep it.", "With the Fermi level less than 0.22 eV below the conduction-band bottom its energy is below zero, so it would form until it had pushed the Fermi level back.", "The remaining notes are on the crystal's structure and ground state.", "At its size, the gap in r²SCAN+rVV10 is typically 20 to 40% too narrow, by our tests, and can be under half the real one."]}, "run_times": {"this_property": ["Our DFT code, r²SCAN single point, 2 runs (8 atoms): 7 s (200 k-points) and 8 s (4×4×4 k-mesh) on 4 vCPUs.", "Our DFT code, r²SCAN single point with band energies, 2 runs (8 atoms, 128 k-points): 10 s (bands at 8 k-points) and 16 s (bands at 97 k-points) on 4 vCPUs.", "Our DFT code, HSE06 single point with band energies (8 atoms, 75 k-points, bands at 2 k-points): 49 s on 16 vCPUs (AMD EPYC).", "Our DFT code, r²SCAN single point with band energies (8 atoms, 5×5×5 k-mesh, bands at 4 k-points): 8 s on 4 vCPUs (Intel Xeon 6975P-C).", "Our DFT code, r²SCAN DFPT Γ-point phonons, permittivity and Born charges with their ground state (8 atoms, 128 k-points, 9×9×9 k-mesh for the density and further k-points of its own for the field's response): 9.2 min on 4 vCPUs (Intel Xeon Platinum 8259CL).", "pydefect, finite-size charge corrections, 8 runs: 2 to 3 s each on 4 vCPUs (AMD EPYC), summing to 22 s.", "Its runs, timed or not, include those on the perfect crystal, and any on an element, but not those behind its hull of competing phases."]}}